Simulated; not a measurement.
{"formula": "Ag3PS4", "space_group": "P-43n", "property": "Raman spectrum", "method": {"name": "harmonic modes at Γ, from force constants, Born charges and Raman tensors by perturbation theory in r²SCAN, with Placzek's formula for a powder's areas at 532 nm and 300 K, off resonance", "program": "The DFT code, with our own scripts for the modes, their symmetries and their areas", "known_error": "In our tests on 40 insulators, half of 110 measured Raman lines were met within 1.4%, and nine in ten within 7%; the line of largest area was the one that is measured strongest in 8 of 10 crystals (whose spectra we took from memory), and no efficiency was set against a measured one."}, "notes": ["Strongest means of largest area. Widths aren't calculated, and a narrow line may stand taller.", "A mode whose frequency is imaginary or zero has no Raman strength.", "Only a few kinds of bond are examined in naming a mode's motion, so it may also stretch others.", "Polar modes are given at their transverse frequencies, with only the Raman area that is scattered within about 15 cm⁻¹ of those. Their longitudinal and oblique waves scatter at other frequencies, and are left out of the lines, the total and the shares.", "A negative frequency is an imaginary one.", "The remaining notes are on the crystal's structure and ground state.", "r²SCAN puts Cu's and Ag's filled d levels too high, so such a compound's gap is typically 0.6 to 1.1 eV too narrow, and can close."], "caution": "Some of these results are doubtful; see the notes after them.", "structure": {"cell": {"a": 6.926}, "sites": [["Ag", "6c", 0.25, 0.5, 0], ["P", "2a", 0, 0, 0], ["S", "8e", 0.1718, 0.1718, 0.1718]], "relaxed_in": "r²SCAN", "starting_structure": "a calculated one from the Open Quantum Materials Database"}, "values": {"lines_allowed_by_symmetry": 10, "strongest_line_cm-1": 406, "strongest_line_percent_of_area": 44, "strongest_line_efficiency_1e-9_per_cm_per_sr": 3100, "total_efficiency_1e-9_per_cm_per_sr": 7100, "lines": [{"frequency_cm-1": -9, "symmetry": "E", "area_percent_of_strongest": null, "kinetic_energy_and_motion": "Ag 100%"}, {"frequency_cm-1": 35, "symmetry": "T2", "area_percent_of_strongest": null, "kinetic_energy_and_motion": "Ag 91%"}, {"frequency_cm-1": 69, "symmetry": "T2", "area_percent_of_strongest": "<1", "kinetic_energy_and_motion": "Ag 81%, S 19%"}, {"frequency_cm-1": 98, "symmetry": "T2", "area_percent_of_strongest": 16, "kinetic_energy_and_motion": "S 58%, Ag 33%; stretches Ag–S"}, {"frequency_cm-1": 147, "symmetry": "T2", "area_percent_of_strongest": "<1", "kinetic_energy_and_motion": "S 68%, Ag 25%; stretches Ag–S"}, {"frequency_cm-1": 215, "symmetry": "E", "area_percent_of_strongest": 46, "kinetic_energy_and_motion": "S 100%; bends PS₄ groups"}, {"frequency_cm-1": 240, "symmetry": "E", "area_percent_of_strongest": 7, "kinetic_energy_and_motion": "S 100%; bends PS₄ groups"}, {"frequency_cm-1": 276, "symmetry": "T2", "area_percent_of_strongest": 57, "kinetic_energy_and_motion": "S 80%, P 17%; bends PS₄ groups"}, {"frequency_cm-1": 406, "symmetry": "A1", "area_percent_of_strongest": 100, "kinetic_energy_and_motion": "S 100%; stretches P–S symmetrically"}, {"frequency_cm-1": 496, "symmetry": "T2", "area_percent_of_strongest": 1, "kinetic_energy_and_motion": "P 60%, S 40%; stretches P–S antisymmetrically"}], "optical_modes_by_where_symmetry_allows_them": {"Raman": "A1 + 3E", "Raman and infrared": "6T2", "neither Raman nor infrared": "2A2 + 6T1"}, "mean_electronic_permittivity": 6.69}, "ground_state": {"method": "r²SCAN", "program": "dft", "energy_above_hull_meV_per_atom": 27, "magnetic_order": "none"}, "notes_on_the_results": {"notes": ["Its lines under 50 cm⁻¹ aren't counted among the strongest, in the shares or in the efficiencies. They lie close to the laser's own line, and their areas go nearly as the inverse square of an unsure frequency. As calculated, and in percent of the strongest line above 50 cm⁻¹, the area is under 1 at 35 cm⁻¹.", "In the vibration at 406 cm⁻¹, with the largest move of an atom taken as 0.1 Å, the first-order changes of length include +0.10 Å for P–S (2.06 Å long) and −0.04 Å for Ag–S (2.62 Å long).", "With a least direct gap of only 1.21 eV in r²SCAN, the Raman strengths are rough, and in our test a gap of 1.2 eV gave ZnO the wrong strongest line. They grow fast as a gap narrows, so any error in the gap shows in them, and a laser of 2.33 eV that is near the real gap, or above it, gives other strengths, by resonance.", "The lowest frequency is too near zero to tell whether the crystal would distort, since for such a vibration a real one under 20 cm⁻¹ can't be told from an imaginary one.", "Its harmonic spectrum, by frozen waves, has a mode of 9i cm⁻¹ at Γ, so the crystal may distort at 0 K, and all of this is for the undistorted structure.", "The remaining notes are on the crystal's structure and ground state.", "The crystal lies 27 meV per atom above another structure of this formula, a measured one (COD 1510028) in space group Pmn2_1."]}, "run_times": {"this_property": ["r²SCAN DFPT Γ-point phonons, permittivity and Born charges with their ground state (16 atoms, 5×5×5 k-mesh, further k-points of its own for the field's response): 79 s on 16 vCPUs (AMD EPYC).", "r²SCAN DFPT Raman tensors and χ⁽²⁾ with their ground state (16 atoms, 4×4×4 k-mesh, 6×6×6 k-mesh for the density and further k-points of its own for the field's response): 2.9 min on 16 vCPUs (AMD EPYC).", "Together these used 67 vCPU-minutes."]}}